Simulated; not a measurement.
{"material": "amorphous C₅₈Si₄₂ at 2.608 g/cm³", "nominal_atomic_percent": {"C": 58.0, "Si": 42.0}, "how_its_cells_were_made": "Learned potentials (NEPs) cooled 6 melts of about 100 atoms (starting temperature 3400 to 4300 K) at 7.4 to 9.5 K/ps, at the stated density. Of several coolings of each, the amorphous one of lowest energy was annealed by the learned potential PET-MAD. The amorphous ones were 1 from NEP89 and 5 from the NEP fitted to PBEsol. VASP, in r²SCAN+rVV10 without spin, then relaxed each glass's atoms at 0 K. Springs hindered gas molecules from forming while it was hot. The density is an input. So fast a quench leaves far more dangling bonds than a real film has, and the composition may really crystallise or unmix.", "cells": 6, "density": {"method": "It's an input.", "g_per_cm3": 2.61}, "pressure": {"method": "The static pressure at that density, in r²SCAN+rVV10 by our DFT code.", "known_error": "It was within 1.5 GPa of VASP's in 19 films. It depends on the quench, and isn't a prediction of a deposited film's stress.", "gpa": -8.0}, "thermal_conductivity": {"method": "Calculated by the harmonic theory of Allen and Feldman, in r²SCAN+rVV10 without spin, by our plane-wave PAW DFT code. That relaxed each cell's atoms again at its volume, to 0.003 eV/Å, and found its force constants by perturbation theory, at 500 eV and the k-point (¼, ¼, ¼). They were interpolated to 4×4×4 wavevectors, with the long-ranged forces of the Born charges. Those forces are left out in cells 1, 2 and 6, where the filled and empty levels at that k-point, which may be a defect's, lie within 0.5 eV, and the levels there are smeared by 0.05 eV. A mode's diffusivity sums its couplings to the others by the heat flux, and we gave that sum's delta function a Gaussian's standard deviation of 1.8 meV, which is four spacings of the lower half of the modes. The modes have Bose–Einstein statistics, and the structure is frozen at every temperature. Anharmonicity, the long free paths of sound waves, any electrons' heat and a film's interfaces are left out.", "known_error": "It failed its check, and can read far too low. For 17 films of silicon nitride, silicon and carbon at room temperature, it gave a median 0.7 of the measured value, and 0.4 to 1.0 for eight in ten. It told them apart no better than one constant does. Hydrogenated silicon came out at a third of the measured value, and a bulk diamond-like carbon at under a tenth. Three carbon films read 0.8 to 1.5 at room temperature, and 0.4 to 0.9 at 100 K.", "numerical_tests": "In tests on ten networks' cells, more k-points moved the value at 300 K by 1% or less, and the Born charges' forces by up to 3%. Twice the atoms raised silicon's by 11%. VASP's force constants, with our own sum, agreed within about 1% in one cell.", "cautions": ["Some of these results are doubtful; see the notes after them."], "at_300_k_w_per_m_k": 1.22, "its_standard_error_over_the_cells": 0.02, "by_cell_at_300_k_w_per_m_k": {"1": 1.2, "2": 1.13, "3": 1.27, "4": 1.21, "5": 1.27, "6": 1.22}, "thermal_diffusivity_at_300_k_mm2_per_s": 0.608, "by_temperature_w_per_m_k": {"100 K": 0.492, "150 K": 0.78, "200 K": 0.983, "250 K": 1.12, "300 K": 1.22, "400 K": 1.33, "500 K": 1.4, "600 K": 1.43}, "notes_on_the_results": {"cautions": ["In cells 1, 3, 5 and 6, halving or doubling the Gaussian changes the value at 300 K by 12 to 14%.", "In every cell, halving or doubling the Gaussian changes the value at 100 K by 18 to 28%."]}}, "minimum_thermal_conductivity": {"method": "Cahill and Pohl's formula, for comparison, with the speeds of sound from Voigt's averages of VASP's r²SCAN+rVV10 elastic constants. For those a learned potential proposed how the ions follow a strain.", "known_error": "For 17 films, the value at 300 K was a median 0.75 of the measured one, and 0.55 to 1.5 for eight in ten. It told them apart no better than one constant does.", "longitudinal_and_transverse_speeds_km_per_s": [10.2, 6.31], "at_300_k_w_per_m_k": 1.6, "at_high_temperature_w_per_m_k": 2.4}, "thermodynamics": {"method": "Our harmonic sums over the same r²SCAN+rVV10 modes of our DFT code, at constant volume.", "known_error": "They weren't checked against measurements. They leave out anharmonicity, expansion, the glass transition and the configurational entropy.", "heat_capacity_j_per_g_k": {"100 K": 0.163, "150 K": 0.337, "200 K": 0.504, "250 K": 0.649, "300 K": 0.768, "400 K": 0.94, "500 K": 1.05, "600 K": 1.12}, "vibrational_entropy_at_300_k_j_per_k_and_mole_of_atoms": 10.2, "zero_point_energy_mev_per_atom": 106.0}, "vibrations": {"method": "Our sums over the same harmonic r²SCAN+rVV10 modes and Allen–Feldman diffusivities of our DFT code, with the cells pooled. A participation ratio is 1 where all atoms share a mode's energy equally.", "known_error": "They weren't checked against measurements. In four cells of various glasses, VASP's wavenumbers agreed within about 5 cm⁻¹ (root mean square). So small a cell describes the lowest band poorly, and overstates a localised mode's participation ratio.", "columns": ["per cent of the modes", "their mean diffusivity in mm²/s", "per cent of the conductivity at 300 K", "their mean participation ratio at Γ", "per cent of the infrared intensity at Γ, by the Born charges of cells 3, 4 and 5"], "by_wavenumber_per_cm": {"0 to 100": [0.5, 4.875, 7.5, 0.05, 0.2], "100 to 200": [5.3, 1.567, 22.7, 0.36, 0.9], "200 to 300": [12.2, 0.832, 25.5, 0.42, 1.7], "300 to 400": [15.0, 0.662, 22.6, 0.41, 2.9], "400 to 500": [12.1, 0.513, 12.2, 0.43, 4.6], "500 to 600": [11.7, 0.266, 5.2, 0.36, 11.9], "600 to 700": [12.1, 0.144, 2.4, 0.25, 22.7], "700 to 800": [10.9, 0.098, 1.1, 0.17, 23.1], "800 to 900": [9.5, 0.081, 0.6, 0.12, 17.3], "900 to 1000": [4.7, 0.03, 0.1, 0.06, 5.3], "1000 to 1100": [2.5, 0.019, 0.0, 0.04, 3.4], "1100 to 1200": [0.8, 0.003, 0.0, 0.03, 1.1], "1200 to 1300": [0.8, 0.004, 0.0, 0.03, 1.0], "1300 to 1400": [1.2, 0.002, 0.0, 0.02, 1.2], "1400 to 1500": [0.7, 0.001, 0.0, 0.02, 0.4], "1500 to 1600": [0.1, 0.0, 0.0, 0.02, 0.0], "1900 to 2000": [0.1, 0.025, 0.0, 0.02, 2.2]}}, "dielectric_response": {"method": "Perturbation theory in r²SCAN+rVV10 by our DFT code, on a shifted 2×2×2 mesh, with the ions' part from the harmonic modes at Γ. One soft mode can dominate that part in a cell, so these are medians over cells 3, 4 and 5.", "known_error": "These weren't checked against measurements, and defect levels in a quenched cell's gap can inflate them. In 16 cells the electronic constant was a median 7% above that of a method in VASP, and the static one 11%.", "electronic_dielectric_constant": 8.73, "static_dielectric_constant": 14.4, "mean_born_charges_e": {"C": -1.93, "Si": 2.66}}, "run_times": ["r²SCAN+rVV10 relaxation, perturbation theory and Allen–Feldman sums in our DFT code, 3 runs (100 atoms): 392 to 603 s each on 16 vCPUs (AMD EPYC).", "r²SCAN+rVV10 relaxation, perturbation theory with a field and Allen–Feldman sums in our DFT code, 3 runs (100 atoms): 488 to 538 s each on 16 vCPUs (AMD EPYC)."]}